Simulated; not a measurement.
{"formula": "ZnSiTeO6", "space_group": "P-31c", "property": "lattice thermal conductivity", "of": {"temperature_K": 600}, "method": {"name": "the phonons' Boltzmann equation with three-phonon, four-phonon and isotope scattering, and wave-like tunnelling between branches, on forces from r²SCAN", "program": "The DFT code, phono3py 4.13 and FourPhonon 1.3, with our own scripts for the force constants", "known_error": "In our test of r²SCAN near 300 K on 44 crystals that are bonded in three dimensions, it lay typically 13% above single crystals' measured values and 50% above polycrystals', and one in ten was off by a factor of 2."}, "notes": ["The crystal is taken as perfectly ordered, and any mixing of its elements on one kind of site, as in a solid solution, would usually lower the conductivity, and greatly if their masses differ widely.", "The conductivity is a mean over directions, for the perfect lattice as it is at 0 K, whether or not that survives to this temperature.", "The force constants were fitted to the forces in 78 randomly displaced supercells, with Born charges found by perturbation theory with r²SCAN.", "The strongest bonds set the cubic forces' share, which says little of a loosely held atom.", "The carriers' medians are weighted by the heat that each mode carries, and that of the free path needn't be the product of the other two. These medians follow whichever modes still carry the heat, so more scattering can raise them.", "Branches are counted from the lowest at each wavevector.", "The phonons' mesh has 405 wavevectors, and a listed mode's share of the heat is that of all its equivalent wavevectors together. The modes nearest Γ also stand for the longer waves that the mesh misses, so their shares, and those of the lowest frequencies, depend on the mesh. The four-phonon rates are sampled at random, so the lifetime and share of a mode that is scattered mostly that way can be far off.", "Tunnelling between branches is in the conductivity, and is left out of the shares of the heat and of the medians.", "Wavevectors q are in the reciprocal axes of the conventional cell.", "The values leave out spin–orbit coupling.", "The remaining notes are on the crystal's structure and ground state.", "The gap in r²SCAN is typically 20 to 30% too narrow, by our tests."], "structure": {"cell": {"a": 4.864, "c": 8.991}, "sites": [["Zn", "2b", 0, 0, 0], ["Si", "2c", "1/3", "2/3", 0.25], ["Te", "2d", "2/3", "1/3", 0.25], ["O", "12i", 0.0201, 0.3719, 0.1376]], "relaxed_in": "r²SCAN", "starting_structure": "a calculated one from the Alexandria database"}, "values": {"conductivity_W_per_m_K": 3.9, "conductivity_by_axis_W_per_m_K": {"a": 4.5, "b": 4.5, "c": 2.8}, "isotopically_pure_conductivity_W_per_m_K": 3.9, "conductivity_in_100_nm_grains_W_per_m_K": 3.2, "conductivity_by_axis_within_one_100_nm_grain_W_per_m_K": {"a": 3.7, "b": 3.7, "c": 2.2}, "frequency_below_which_heat_is_carried_in_100_nm_grains_cm-1": {"50%": 97, "90%": 409}, "percent_of_heat_by_the_lowest_three_branches_in_100_nm_grains": 51, "lattice_thermal_diffusivity_mm2_per_s": 1.1, "isochoric_heat_capacity_MJ_per_m3_K": 3.61, "heat_carriers": {"median_free_path_nm": 12, "median_speed_km_per_s": 3.6, "median_lifetime_ps": 3.1, "percent_of_heat_capacity_that_carries_half_the_heat": 0.84}, "frequency_below_which_heat_is_carried_cm-1": {"50%": 83, "90%": 388}, "percent_of_heat_by_frequency_cm-1": {"0 to 50": 18, "50 to 100": 42, "100 to 150": 12, "150 to 200": 6, "200 to 250": 5, "250 to 300": 2, "300 to 350": 2, "350 to 400": 3, "400 to 450": 3, "450 to 500": 1, "over 500": 5}, "percent_of_heat_by_branch": {"1": 11, "2": 25, "3": 22, "4": 4, "5": 8, "6": 1, "7 to 54": 29}, "modes_that_carry_the_most_heat": [{"branch": 3, "at": "q = (1/9, 0, 0)", "equivalent_wavevectors": 6, "frequency_cm-1": 71, "speed_km_per_s": 7.8, "lifetime_ps": 7.7, "percent_of_heat": 8.5}, {"branch": 3, "at": "q = (1/9, 0, 1/5)", "equivalent_wavevectors": 12, "frequency_cm-1": 77, "speed_km_per_s": 7.0, "lifetime_ps": 4.5, "percent_of_heat": 6.7}, {"branch": 2, "at": "q = (1/9, 0, 0)", "equivalent_wavevectors": 6, "frequency_cm-1": 38, "speed_km_per_s": 4.2, "lifetime_ps": 17, "percent_of_heat": 5.5}, {"branch": 2, "at": "q = (1/9, 0, 1/5)", "equivalent_wavevectors": 12, "frequency_cm-1": 45, "speed_km_per_s": 3.8, "lifetime_ps": 12, "percent_of_heat": 5.4}, {"branch": 3, "at": "q = (0, 0, 1/5)", "equivalent_wavevectors": 2, "frequency_cm-1": 44, "speed_km_per_s": 5.8, "lifetime_ps": 19, "percent_of_heat": 3.4}, {"branch": 2, "at": "q = (1/9, 0, 2/5)", "equivalent_wavevectors": 12, "frequency_cm-1": 67, "speed_km_per_s": 3.5, "lifetime_ps": 11, "percent_of_heat": 3.3}, {"branch": 1, "at": "q = (1/9, 0, 1/5)", "equivalent_wavevectors": 12, "frequency_cm-1": 43, "speed_km_per_s": 3.8, "lifetime_ps": 5.3, "percent_of_heat": 2.4}, {"branch": 5, "at": "q = (1/9, 0, 2/5)", "equivalent_wavevectors": 12, "frequency_cm-1": 97, "speed_km_per_s": 5.1, "lifetime_ps": 3.1, "percent_of_heat": 2.0}], "heat_capacity_weighted_anharmonic_linewidth_percent_of_frequency": 2.9, "cubic_forces_at_classical_thermal_displacements_percent_of_harmonic": 15, "four_phonon_percent_of_heat_carrying_phonons_scattering": 18, "tunnelling_percent_of_conductivity": 12}, "ground_state": {"method": "r²SCAN", "program": "dft", "energy_above_hull_meV_per_atom": 62, "magnetic_order": "none"}, "notes_on_the_results": {"notes": ["The conductivity would be 28% higher without four-phonon scattering, and unchanged in the relaxation-time approximation.", "Our own correction for the longest sound waves, which phono3py's mesh samples poorly, gives 12% of the conductivity.", "The grains' walls are taken to scatter every phonon. The conductivity in grains includes 0.48 W/(m K) of tunnelling, which was calculated again with the walls' scattering added to the modes' widths. The values by axis within one grain include tunnelling.", "Tunnelling isn't calculated again for the mean values without four-phonon scattering and with one isotope of each element, but is held at 0.48 W/(m K).", "By the fitted force constants, the lowest optical mode at Γ is 77 cm⁻¹, moving the atoms mostly perpendicular to c, with 52% of its kinetic energy on Te, 36% on O and 11% on Si; and the lowest mode of the waves that double the cell, at A, is 52 cm⁻¹, moving the atoms mostly perpendicular to c, with 43% of its kinetic energy on Te, 31% on O and 16% on Zn. A mode can be low because its atoms are heavy, so these shares needn't show which atom is held most loosely.", "A separate calculation of its harmonic spectrum, by frozen waves, found no imaginary mode at its own wavevectors."]}, "run_times": {"this_property": ["Drawing of randomly displaced supercells: 2 s on 4 vCPUs (AMD EPYC).", "r²SCAN single point, 66 runs: from 5 s (90 atoms, 4 k-points) to 31 s (90 atoms, 2×2×2 k-mesh) on 16 vCPUs, summing to 16 min.", "r²SCAN single point, 16 runs (54 atoms): from 18 s (6 k-points) to 41 s (2×2×2 k-mesh) on 4 vCPUs (Intel Xeon), summing to 8.9 min.", "r²SCAN DFPT permittivity and Born charges with their ground state (18 atoms, 75 k-points, further k-points of its own for the field's response): 22 s on 16 vCPUs (Intel Xeon).", "phono3py and FourPhonon, phonon Boltzmann transport with three-phonon scattering and randomly sampled four-phonon processes, after a fit of force constants to given forces (18 atoms, 405 three-phonon q-points): 3.7 min on 16 vCPUs (AMD EPYC).", "Together these used 6.0 vCPU-hours."]}}